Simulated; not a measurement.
{"formula": "Pb5V3O12F", "space_group": "P6_3/m", "property": "band gap under pressure", "method": {"name": "r²SCAN, from cells of slightly less and more volume with the shape and atoms relaxed, at 0 K", "program": "dft", "known_error": "In our tests of r²SCAN on nine mostly stiff crystals without moments, the gap's dE/d ln V was on average 1.0 eV from the measured one and its dE/dP 7 meV per GPa, though a soft crystal's error per GPa can be many times that."}, "notes": ["The slopes leave out spin–orbit coupling, which can change them.", "The remaining notes are on the crystal's structure and ground state.", "In our tests on thirteen oxides of pentavalent V, the gap in r²SCAN was from 13% narrower than the measured one to 30% wider, and more often wider.", "With spin–orbit coupling a gap in r²SCAN is usually too narrow, so it needn't be nearer the real one than the gap without."], "caution": "Some of these results are doubtful; see the notes after them.", "structure": {"cell": {"a": 10.194, "c": 7.431}, "sites": [["Pb", "4f", "1/3", "2/3", 0.0091], ["Pb", "6h", 0.2487, 0.0088, 0.25], ["V", "6h", 0.4024, 0.3753, 0.25], ["O", "6h", 0.1662, 0.6724, 0.25], ["O", "6h", 0.5229, 0.1202, 0.25], ["O", "12i", 0.0882, 0.3455, 0.568], ["F", "2a", 0, 0, 0.25]], "relaxed_in": "r²SCAN", "starting_structure": "a calculated one from the Materials Cloud three-dimensional crystals database, as copied in the data set Massive Atomic Diversity"}, "values": {"gap_slope_with_pressure_meV_per_GPa": -40.3, "gap_slope_with_log_volume_eV": 2.5, "least_direct_gap_slope_with_log_volume_eV": null, "hydrostatic_bulk_modulus_GPa": 62.0}, "ground_state": {"method": "r²SCAN", "program": "dft", "energy_above_hull_meV_per_atom": 0, "band_gap_eV": 3.16, "band_gap_with_spin_orbit_eV": 3.03, "magnetic_order": "none"}, "notes_on_the_results": {"notes": ["With 2% less and more volume (steps of 0.02 in ln V), and the shape and atoms relaxed, the pressure changes by +1.36 and −1.13 GPa, which is a bulk modulus of 62.0 GPa. Each 1% of volume changes a by 0.40% and c by 0.20%.", "The r²SCAN gap changes by −51 meV when squeezed and by +49 meV when stretched, so dE/d ln V is 2.50 eV and dE/dP is −40.3 meV per GPa.", "The least direct gap changes by −48 meV when squeezed and by +36 meV when stretched. Those make no single slope. The squeezed side alone gives a dE/d ln V of 2.41 eV and the stretched side 1.81, and neither counts as a result.", "Its elastic constants didn't settle whether the structure is mechanically stable, and these results are for it with its symmetry kept.", "The remaining notes are on the crystal's structure and ground state.", "The ground state's band edges weren't searched for again with spin–orbit coupling, so its gap with that may be too wide."]}, "run_times": {"this_property": ["r²SCAN relaxation in a fixed cell, 7 runs (42 atoms, 80 k-points): from 12 s (2 steps) to 83 s (7 steps) on 16 vCPUs, summing to 3.8 min.", "r²SCAN single point with band energies, 3 runs (42 atoms, 3×3×3 k-mesh, bands at 25 k-points): 13 to 16 s each on 16 vCPUs (AMD EPYC), summing to 45 s.", "Together these used 73 vCPU-minutes."]}}